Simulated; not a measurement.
{"series": "O adatoms on faces of Ta", "what_changes": "the face", "about": "These values are gathered from the members' own records, and the series may have further members that aren't given here. A pair of members is compared in the methods that have both. The methods disagree on it if two put it in opposite orders, each by more than any stated margin, and it's otherwise too close to tell if one is within that margin. Signs are counted likewise. A percentage is null where the mean size is within the margin. Agreement between methods doesn't show that they're right.", "quantities": [{"quantity": "barrier for hopping, in the easiest direction, in eV", "methods_and_checks": ["Plane-wave PAW in the DFT code. Sites and paths were searched on a learned potential that was corrected to each member's first method, and were converged in every semilocal one, while any hybrid's values are single points. A barrier for hopping is the highest saddle on the lowest route that was found from the adatom's lowest site to a copy of it, less that site's energy. On flat faces, mostly of metals, r²SCAN+rVV10's barriers have a median error of 26% against 87 measurements, which misses our mark of 20%."], "members": [{"member": "Ta(100)", "r²SCAN+rVV10": 0.405, "PBEsol": 0.347, "RPBE": 0.273}, {"member": "Ta(110)", "r²SCAN+rVV10": 0.594, "PBEsol": 0.548, "RPBE": 0.449}], "agreement": {"margin": 0.02, "all methods": {"on_each_member's_sign": {"agree": 2, "disagree": 0}, "on_each_pair's_order": {"agree": 1, "disagree": 0}}, "PBEsol against r²SCAN+rVV10": {"on_each_member's_sign": {"agree": 2, "disagree": 0}, "on_each_pair's_order": {"agree": 1, "disagree": 0}, "mean_difference": -0.052, "mean_absolute_difference_as_percent_of_the_mean_size": 10.4, "mean_absolute_difference_in_changes_between_members_as_percent_of_their_mean_size": 6.3}, "RPBE against r²SCAN+rVV10": {"on_each_member's_sign": {"agree": 2, "disagree": 0}, "on_each_pair's_order": {"agree": 1, "disagree": 0}, "mean_difference": -0.138, "mean_absolute_difference_as_percent_of_the_mean_size": 27.7, "mean_absolute_difference_in_changes_between_members_as_percent_of_their_mean_size": 6.9}}}, {"quantity": "adsorption energy, in eV", "methods_and_checks": ["Plane-wave PAW in the DFT code. Sites and paths were searched on a learned potential that was corrected to each member's first method, and were converged in every semilocal one, while any hybrid's values are single points. An adsorption energy is from the clean slab and the free atom, and is negative where the atom binds. Against 26 measured adsorption energies of metal atoms, nearly all on metals, r²SCAN+rVV10's median error is 26% (0.53 eV; always guessing the measured median gives 15%), and it binds too strongly in 21. That misses our mark of 10%."], "members": [{"member": "Ta(100)", "r²SCAN+rVV10": -7.899, "PBEsol": -8.197, "RPBE": -7.272}, {"member": "Ta(110)", "r²SCAN+rVV10": -8.291, "PBEsol": -8.52, "RPBE": -7.621}], "agreement": {"margin": 0.02, "all methods": {"on_each_member's_sign": {"agree": 2, "disagree": 0}, "on_each_pair's_order": {"agree": 1, "disagree": 0}}, "PBEsol against r²SCAN+rVV10": {"on_each_member's_sign": {"agree": 2, "disagree": 0}, "on_each_pair's_order": {"agree": 1, "disagree": 0}, "mean_difference": -0.263, "mean_absolute_difference_as_percent_of_the_mean_size": 3.3, "mean_absolute_difference_in_changes_between_members_as_percent_of_their_mean_size": 17.6}, "RPBE against r²SCAN+rVV10": {"on_each_member's_sign": {"agree": 2, "disagree": 0}, "on_each_pair's_order": {"agree": 1, "disagree": 0}, "mean_difference": 0.648, "mean_absolute_difference_as_percent_of_the_mean_size": 8.0, "mean_absolute_difference_in_changes_between_members_as_percent_of_their_mean_size": 11.0}}}]}